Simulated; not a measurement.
{"title": "the first reaction of F₂ near the Si–Si back bond of (*Si)SiF₃, on Si₀.₅Ge₀.₅(100)-(2×1), with one F on each dimer atom (after 2 F₂), at site 2", "sort": "an etchant's first reaction at a bond", "process": "chemical etching, by neutral molecules or atoms in a vacuum, with no ions, light or solvent", "equation": "the surface + F₂(g) → F (on a further Ge52) + F (on a further Si47), with the surface's Si47–Ge50 and Ge52–F82 parted, and Ge50–F82 formed", "notation": "A star marks an atom that is bound to the rest of the solid, a dot a dangling bond, and (g) one molecule or atom in the gas.", "surface": "Si₀.₅Ge₀.₅(100)-(2×1), with one F on each dimer atom. It was made from the H-ended face, with F in place of each H. The surface had already been through (*Ge)(*GeF)(*Si)SiF + F₂(g) → (*Ge)(*Si)SiF₂ + *GeF₂. Then came (*Ge)(*Si)SiF₂ + F₂(g) → (*Si)SiF₃ + *GeF. Each earlier step gave the lowest such product that a search found, whatever its barrier.", "molecules": ["F₂, fluorine"], "method": {"slab": "The slab was cut from the bulk crystal, with 7 atomic layers and an H-capped back. The lowest 2 layers and their H are held. For this record DFT relaxed all but the 32 held atoms of the slab's 84 (Ge₂₈Si₂₈H₁₆F₁₂), in a periodic cell of 11.07 by 11.07 Å at 90° (1.22 nm²) that is 25 Å high.", "dft": "Plane-wave PAW DFT, with a cutoff of 570 eV (around which the plane waves fade out), a 2×2 mesh of k-points shifted from Γ by 0.5 and 0.5 of a step, Gaussian smearing of 0.01 eV and a dipole correction. Each gas is one molecule in a box, at the same cutoff. Structures were converged on r²SCAN+rVV10's own forces, to 0.03 eV/Å unless a doubt says otherwise, by our optimiser, in which a learned potential only chooses the next point. Each energy is then a single point with a search for lower electronic states, magnetic ones included. The values in HSE06-D3(BJ), rev-vdW-DF2 and RPBE are such single points on r²SCAN+rVV10's structures, and not those methods' own minima or saddles. RPBE has no dispersion term, so can put a state that dispersion binds, as it does a large adsorbed molecule, far too high.", "search": "Paths were searched with the potential PET-MAD (PET-MAD-S 1.6, learned from r²SCAN without spin), with D3(BJ) added. From 3 choices of reacting atoms it relaxed 112 poses with the bonds half made, tried to climb from 21 of them to saddles, and drove the bonds from 10 other starts, and found 10 paths, repeats included. The choices were of these sorts: end on; side on. 5 of the lowest paths were then tried in DFT. The record gives one that runs downhill from the gas if there is one, and otherwise the lowest, preferring those without side reactions. Each saddle has a negative curvature in DFT, and was followed down on both sides. A lower path, or another reaction altogether, may exist. Any barrier between the gas and the path's start wasn't searched for in DFT. Beside those counts, a second search from 40 new starts, with another learned potential, offered DFT no further path. Paths that begin after some other reaction were refused.", "zero_point_terms": "They are harmonic, from the vibrations of 10 atoms at and around the reacting bonds, with all the others held.", "warnings": "The optimiser's points go through the program's interface for dynamics, which can warn of a trajectory's energy whenever the search jumps to an unrelated structure. A real change of electronic state at a given structure shows against its single point, and is then listed as a doubt."}, "known_errors": ["Where 17 saddles from the same search were set against experiments, mostly for small molecules on silicon and metals, r²SCAN+rVV10's energy from the gas was off by 0.38 eV on average (70% of their mean size), and too low in 16. Against seven measured activation energies of eliminations from silanes, halodisilanes and germanes in the gas, r²SCAN+rVV10 with zero-point terms was off by 0.18 eV on average (8%), and missed our mark on the changes between like reactions (0.28 eV off, or about 100% of their mean size). On those molecules ωB97M-V (7%) and CCSD(T) (5%) met our marks. The highest step of one atom's removal didn't predict the measured activation energies of eight whole etches of Si and SiO₂, and missed our mark. Three of those, all by halogens or their atoms, had a stage for which no path to a stable product was found, and the other five were off by 0.8 eV on average (about 80%).", "In a random 44 steps with a whole barrier, a harder search from another seed moved that by a mean 0.04 eV (3%), and lowered no highest saddle by over 0.05 eV, but in two it found only a barrier 0.3 or 0.5 eV (5 or 48%) higher. Of eight with a partial or stray path, it lowered one by 1.05 eV (75% of those barriers' mean). Of 11 with no barrier, it gave a saddle in one. ", "Energies are electronic ones, extrapolated to no smearing, with no zero-point, thermal or entropy terms and no spin–orbit coupling. They hold for this slab and coverage, and the slab's size wasn't varied for this case.", "A surface that earlier steps prepared may not be in its lowest form. ", "Only this bond was searched, so the etchant may react more easily at another. "], "doubts": ["The alloy is one random arrangement, with each layer half Ge and every dimer Si–Ge, whereas Ge gathers at a real face.", "Some of these results are doubtful; see the notes after them."], "reacting_bonds": {"mechanism_searched": "A search for the cleavage of just this bond found no path from the whole etchant and surface. So this one asked only for one F–F bond's parting beside it, and the equation tells what followed.", "how_the_search_began": "end on", "bonds_to_break": ["F85–F86"], "pairs_that_the_search_drew_together": ["Si42–F85"]}, "outcome": "One saddle was found on the path.", "values": [{"quantity": "barrier", "definition": "The energy of the saddle less that of the path's start.", "eV": {"r²SCAN+rVV10": 0.05, "HSE06-D3(BJ)": 0.09, "rev-vdW-DF2": 0.06, "RPBE": 0.14}, "agreement": "The slab's 3 methods with dispersion span 0.04 eV.", "zero_point_term_to_add_eV": {"r²SCAN+rVV10": -0.01}}, {"quantity": "saddle's energy from the gas", "definition": "The energy of the saddle less that of the reactants apart. It's negative where the saddle lies below the gas's level.", "eV": {"r²SCAN+rVV10": -0.18, "HSE06-D3(BJ)": 0.05, "rev-vdW-DF2": -0.08, "RPBE": 0.33}, "agreement": "The slab's 3 methods with dispersion disagree on the sign, and span 0.23 eV, or 128% of r²SCAN+rVV10's value. RPBE, without dispersion, has the opposite sign to r²SCAN+rVV10.", "zero_point_term_to_add_eV": {"r²SCAN+rVV10": 0.01}}, {"quantity": "reverse barrier", "definition": "The energy of the saddle less that of the path's end.", "eV": {"r²SCAN+rVV10": 5.93, "HSE06-D3(BJ)": 5.79, "rev-vdW-DF2": 5.65, "RPBE": 5.29}, "agreement": "The slab's 3 methods with dispersion span 0.28 eV, or 5% of r²SCAN+rVV10's value.", "zero_point_term_to_add_eV": {"r²SCAN+rVV10": -0.04}}, {"quantity": "largest rise", "definition": "Each method's own largest rise from one state to a later one, between the reactants and the products, among the states that it calculated. In r²SCAN+rVV10 it's from the path's start to the saddle.", "eV": {"r²SCAN+rVV10": 0.05, "HSE06-D3(BJ)": 0.09, "rev-vdW-DF2": 0.06, "RPBE": 0.33}, "agreement": "The slab's 3 methods with dispersion span 0.04 eV.", "zero_point_term_to_add_eV": {"r²SCAN+rVV10": -0.01}}, {"quantity": "adsorption energy", "definition": "The energy of the path's start less that of the reactants apart. It's negative where the gas binds, before it reacts. Only places near the reacting sites were searched.", "eV": {"r²SCAN+rVV10": -0.23, "HSE06-D3(BJ)": -0.04, "rev-vdW-DF2": -0.14, "RPBE": 0.19}, "agreement": "The slab's 3 methods with dispersion agree on the sign, and span 0.19 eV, or 83% of r²SCAN+rVV10's value. RPBE, without dispersion, has the opposite sign to r²SCAN+rVV10.", "zero_point_term_to_add_eV": {"r²SCAN+rVV10": 0.03}}, {"quantity": "reaction energy", "definition": "The energy of the path's end less that of the reactants apart. It's negative where the step releases energy. The product is the minimum in which this path ends, and may not be the lowest.", "eV": {"r²SCAN+rVV10": -6.11, "HSE06-D3(BJ)": -5.74, "rev-vdW-DF2": -5.73, "RPBE": -4.95}, "agreement": "The slab's 3 methods with dispersion agree on the sign, and span 0.38 eV, or 6% of r²SCAN+rVV10's value. RPBE, without dispersion, has the same sign as r²SCAN+rVV10.", "zero_point_term_to_add_eV": {"r²SCAN+rVV10": 0.05}}], "rate_constants": {"about": "log₁₀ of rates in s⁻¹ over one saddle at one site, by harmonic transition-state theory. Each takes its method's energies, and r²SCAN+rVV10's quantum vibrations of the atoms that the zero-point terms cover, with those under 50 cm⁻¹ raised to that. The spread is that of the methods with dispersion. It isn't the whole error, since tunnelling, other paths, anharmonic motion and the other atoms' entropy are left out. None is given where a barrier is too low for the theory, or from a molecule that the method binds by under 3kT. They haven't been checked against measurements, and aren't rates of growth or etching.", "tables": [{"of": "From the gas over the saddle. It's for a free site and an ideal gas at 1 Torr, and holds while adsorbed molecules mostly desorb again. None is given where they would mostly fill the site.", "rates": [{"celsius": 25, "log10_per_second": {"r²SCAN+rVV10": null, "HSE06-D3(BJ)": 1.7, "rev-vdW-DF2": 3.9, "RPBE": -3.1}}, {"celsius": 250, "log10_per_second": {"r²SCAN+rVV10": 4.6, "HSE06-D3(BJ)": 2.3, "rev-vdW-DF2": 3.6, "RPBE": -0.4}, "spread_in_decades": 2.3}, {"celsius": 600, "log10_per_second": {"r²SCAN+rVV10": 4.2, "HSE06-D3(BJ)": 2.8, "rev-vdW-DF2": 3.6, "RPBE": 1.2}, "spread_in_decades": 1.4}]}, {"of": "From the path's start over the saddle. The molecule can desorb instead, so this doesn't rank gases by how readily they react.", "rates": [{"celsius": 25, "log10_per_second": {"r²SCAN+rVV10": 11.8, "HSE06-D3(BJ)": null, "rev-vdW-DF2": 11.6, "RPBE": null}}, {"celsius": 250, "log10_per_second": {"r²SCAN+rVV10": 12.1, "HSE06-D3(BJ)": null, "rev-vdW-DF2": null, "RPBE": null}}]}, {"of": "Backwards from the path's end over the saddle.", "rates": [{"celsius": 25, "log10_per_second": {"r²SCAN+rVV10": -86.1, "HSE06-D3(BJ)": -83.8, "rev-vdW-DF2": -81.4, "RPBE": -75.3}, "spread_in_decades": 4.7}, {"celsius": 250, "log10_per_second": {"r²SCAN+rVV10": -43.1, "HSE06-D3(BJ)": -41.7, "rev-vdW-DF2": -40.4, "RPBE": -36.9}, "spread_in_decades": 2.7}, {"celsius": 600, "log10_per_second": {"r²SCAN+rVV10": -20.2, "HSE06-D3(BJ)": -19.4, "rev-vdW-DF2": -18.6, "RPBE": -16.5}, "spread_in_decades": 1.6}]}]}, "notes": ["In the potential, 3 of the 10 paths that were found reached the product with no saddle."], "states": {"about": "All of these are r²SCAN+rVV10's, unless a key names another method. An atom's number is its place in the cell, and a bonded neighbour is any atom within about 1.3 times the sum of the covalent radii, which at a saddle can be a mere contact. Energies count from the surface before the step, with any arriving gas far away. An imaginary wavenumber is from DFT's curvature along a direction that the optimiser's model gave, so its size is a lower limit. Bader's charges are left out where their basins were doubtful, and on a slab with covalent bonds between like atoms, where their signs can mislead. Löwdin's are on another scale, and are too positive by the electrons that their orbitals miss, as their mean shows. A slab's gap and edges are those of the whole thin slab at its k-points, surface states and underside included, so they aren't the material's own. Those points omit Γ, so they can overstate even the slab's gap, and serve only to compare states. Where a molecule has no bound empty level, its LUMO is a state of its box. The dipole is the whole cell's, and is positive where its positive end is on top.", "in_order": [{"state": "the surface before the step", "is": "a minimum", "bonded_neighbours_Å": {"Si42": "Si49 2.34, Si34 2.36, Si37 2.38, Ge50 2.40"}, "loewdin_charges_e": {"Si42": -0.07, "mean of all atoms": 0.04}, "gap_eV": {"r²SCAN+rVV10": 1.65, "HSE06-D3(BJ)": 2.07}, "band_edges_from_the_vacuum_eV": {"r²SCAN+rVV10": {"highest_filled": -7.17, "lowest_empty": -5.52}, "HSE06-D3(BJ)": {"highest_filled": -7.53, "lowest_empty": -5.46}}, "dipole_e_Å": -1.48}, {"state": "the arriving gas", "is": "a molecule of F₂", "lengths_Å": {"F85–F86": 1.4}, "bonded_neighbours_Å": {"F85": "F86 1.40", "F86": "F85 1.40"}, "loewdin_charges_e": {"F85": 0.02, "F86": 0.02, "mean of all atoms": 0.02}, "homo_lumo_gap_eV": {"r²SCAN+rVV10": 4.73, "HSE06-D3(BJ)": 7.19}}, {"state": "the path's start", "is": "a minimum", "energy_eV": -0.23, "lengths_Å": {"F85–F86": 1.41, "Si42–F85": 4.92}, "bonded_neighbours_Å": {"Si42": "Si49 2.34, Si34 2.36, Si37 2.38, Ge50 2.40", "F85": "F86 1.41", "F86": "F85 1.41"}, "loewdin_charges_e": {"Si42": -0.07, "F85": 0.02, "F86": 0.01, "mean of all atoms": 0.04}, "gap_eV": {"r²SCAN+rVV10": 1.33, "HSE06-D3(BJ)": 2.07}, "dipole_e_Å": -1.45}, {"state": "the saddle", "is": "a saddle", "energy_eV": -0.18, "lengths_Å": {"F85–F86": 1.41, "Si42–F85": 4.58}, "imaginary_wavenumber_per_cm": 68, "bonded_neighbours_Å": {"Si42": "Si49 2.34, Si34 2.36, Si37 2.37, Ge50 2.40", "F85": "F86 1.41", "F86": "F85 1.41"}, "loewdin_charges_e": {"Si42": -0.07, "F85": 0.0, "F86": 0.03, "mean of all atoms": 0.04}, "gap_eV": {"r²SCAN+rVV10": 0.78, "HSE06-D3(BJ)": 1.95}, "dipole_e_Å": -1.45}, {"state": "the path's end", "is": "a minimum", "energy_eV": -6.11, "lengths_Å": {"F85–F86": 4.98, "Si42–F85": 3.2}, "bonded_neighbours_Å": {"Si42": "Si49 2.36, Si34 2.38, Si37 2.38, Ge50 2.43", "F85": "Si47 1.63", "F86": "Ge52 1.71"}, "loewdin_charges_e": {"Si42": -0.06, "F85": -0.45, "F86": -0.43, "mean of all atoms": 0.04}, "gap_eV": {"r²SCAN+rVV10": 1.61, "HSE06-D3(BJ)": 2.03}, "dipole_e_Å": -1.59, "other_bonds_since_the_reactants": "Si47–F85, Ge50–F82 and Ge52–F86 formed, and Si47–Ge50 and Ge52–F82 parted"}]}, "structures": {"about": "Positions in Å of the reacting groups and the atoms that hold them, with the vacuum along +z. The minima and saddles are r²SCAN+rVV10's. The slab is periodic in its plane, so two bonded atoms may be printed a cell apart.", "the path's start": "Si34 5.58 8.38 12.58; Si37 8.17 5.52 12.47; Si42 6.97 6.99 13.89; Si47 9.81 9.70 13.92; Si49 5.63 6.71 15.78; Ge50 8.89 7.84 15.06; Ge52 8.39 2.72 15.13; F85 8.06 10.52 17.13; F86 7.84 11.87 17.46", "the saddle": "Si34 5.58 8.38 12.58; Si37 8.17 5.52 12.45; Si42 6.97 6.99 13.88; Si47 9.80 9.70 13.96; Si49 5.64 6.71 15.78; Ge50 8.89 7.80 15.07; Ge52 8.40 2.74 15.12; F85 8.17 10.60 16.44; F86 7.93 11.65 17.35", "the path's end": "Si34 5.65 8.38 12.64; Si37 8.18 5.47 12.53; Si42 6.93 6.89 13.98; Si47 9.81 9.88 13.88; Si49 5.39 6.56 15.73; Ge50 8.67 6.89 15.68; Ge52 8.43 2.63 15.18; F85 8.81 9.27 15.01; F86 8.00 13.83 16.83"}, "notes_on_the_results": {"doubts": ["By the path's end, Si47–Ge50 and Ge52–F82 parted too. The search didn't ask for that, and the energies include it.", "At the saddle none of the step's own bonds is clearly forming or breaking: each is either well beyond a bond's length or little changed by the unstable mode, in which F85 moves most. So it's either a very loose saddle or that of another motion on the way, such as a group's turning. Values that rest on it are this path's, and a better path may lie lower."]}, "run_times": ["r²SCAN+rVV10 relaxation, with the learned potential PET-MAD choosing the steps, 19 runs (80 to 86 atoms): 42 to 445 s each on 16 vCPUs (AMD EPYC, Intel Xeon, Intel Xeon 6975P-C).", "r²SCAN+rVV10 single point, with a search for lower electronic states, 22 runs (80 to 86 atoms): 64 to 391 s each on 16 vCPUs (AMD EPYC, AMD EPYC 9755, Intel Xeon, Intel Xeon Platinum 8488C).", "search for the lowest product with the learned potential PET-MAD and D3(BJ), 3 runs (82 to 86 atoms): 113 to 338 s each on 16 vCPUs (AMD EPYC, Intel Xeon).", "r²SCAN+rVV10 relaxation of a molecule in the DFT code, with the learned potential PET-MAD choosing the steps, 3 runs (2 to 5 atoms): 16 to 90 s each on 8 vCPUs (AMD EPYC, Intel Xeon).", "r²SCAN+rVV10 single point of a molecule in the DFT code, with a search for lower electronic states, 3 runs (2 to 5 atoms): 18 to 38 s each on 8 vCPUs (AMD EPYC, Intel Xeon).", "relaxations with the learned potential PET-MAD and D3(BJ) (84 atoms): 190 s on 8 vCPUs (AMD EPYC).", "search for the step's paths with the learned potential PET-MAD and D3(BJ), 2 runs (86 atoms): 1,637 to 4,781 s each on 16 vCPUs (AMD EPYC, Intel Xeon).", "starts for a second search with the learned potential PET-MAD and D3(BJ), 2 runs (86 atoms): 220 to 424 s each on 8 vCPUs (AMD EPYC).", "searches for saddles and their ends with a learned potential, and not DFT, 2 runs (86 atoms): 49 to 190 s each on one shared H100.", "r²SCAN+rVV10 search for saddles and their ends in the DFT code, with the learned potential PET-MAD choosing the steps, 2 runs (86 atoms): 4,660 to 6,910 s each on 16 vCPUs (AMD EPYC 9755, Intel Xeon).", "first guesses at the step's saddles with the learned potential PET-MAD and D3(BJ) (86 atoms): 239 s on 16 vCPUs (Intel Xeon).", "relaxations with a learned potential, and not DFT (81 atoms): 12 s on one shared H100.", "checks of the proposed structures with the learned potential PET-MAD and D3(BJ) (86 atoms): 40 s on 8 vCPUs (AMD EPYC).", "rev-vdW-DF2 single point of a molecule in the DFT code, with a search for lower electronic states, 2 runs (2 to 5 atoms): 8 to 17 s each on 8 vCPUs (AMD EPYC).", "RPBE single point of a molecule in the DFT code, with a search for lower electronic states, 2 runs (2 to 5 atoms): 5 to 10 s each on 8 vCPUs (AMD EPYC).", "HSE06-D3(BJ) single point of a molecule in the DFT code, with a search for lower electronic states, 2 runs (2 to 5 atoms): 14 to 16 s each on 8 vCPUs (AMD EPYC).", "ωB97M-V single point of a molecule in the DFT code, with a search for lower electronic states, 2 runs (2 to 5 atoms): 33 to 40 s each on 8 vCPUs (AMD EPYC).", "rev-vdW-DF2 single point, with a search for lower electronic states, 4 runs (81 to 86 atoms): 55 to 193 s each on 16 vCPUs (AMD EPYC, Intel Xeon).", "RPBE single point, with a search for lower electronic states, 4 runs (81 to 86 atoms): 59 to 108 s each on 16 vCPUs (AMD EPYC, Intel Xeon).", "HSE06-D3(BJ) single point, with a search for lower electronic states (84 atoms): 20 s on one H200.", "ωB97M-V single point, with a search for lower electronic states, 2 runs (81 to 84 atoms): 2,124 to 3,060 s each on 16 vCPUs (AMD EPYC, Intel Xeon).", "HSE06-D3(BJ) single point, with a search for lower electronic states (81 atoms): 1,701 s on 16 vCPUs (Intel Xeon).", "r²SCAN+rVV10 force constants by finite differences in the DFT code, 8 runs (81 to 86 atoms): 1,100 to 2,243 s each on 16 vCPUs (AMD EPYC 9755, Intel Xeon 6975P-C, Intel Xeon Platinum 8488C).", "r²SCAN+rVV10 force constants by finite differences in the DFT code, 2 runs (2 to 5 atoms): 20 to 86 s each on 8 vCPUs (AMD EPYC).", "HSE06-D3(BJ) single point, with a search for lower electronic states, 2 runs (86 atoms): 22 to 24 s each on one H100.", "ωB97M-V single point, with a search for lower electronic states, 2 runs (86 atoms): 62 to 66 s each on one H100.", "rev-vdW-DF2 single points on 3 structures in the DFT code, with a search for lower electronic states (86 atoms): 237 s on 16 vCPUs (AMD EPYC).", "RPBE single points on 3 structures in the DFT code, with a search for lower electronic states (86 atoms): 400 s on 16 vCPUs (Intel Xeon).", "HSE06-D3(BJ) single points on 3 structures in the DFT code, with a search for lower electronic states (86 atoms): 3,838 s on 16 vCPUs (AMD EPYC 9755).", "search for open lines to the bond with the learned potential PET-MAD and D3(BJ) (86 atoms): 540 s on 16 vCPUs (Intel Xeon).", "r²SCAN+rVV10 search for a direct attack in the DFT code, with the learned potential PET-MAD choosing the steps (86 atoms): 1,808 s on 16 vCPUs (Intel Xeon)."]}